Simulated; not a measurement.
{"formula": "Ga3AlP4", "space_group": "P-43m", "property": "self-trapping of a carrier as a small polaron", "of": {"carrier": "hole"}, "method": {"name": "r²SCAN supercell at one k-point, searched from several distortions in PBEsol, with the carrier's self-interaction avoided by taking its energy from an orbital of the distorted, neutral cell and its forces from a run with a twentieth of it", "program": "VASP 6.6.1, with our DFT code for the permittivities", "known_error": "In 34 cases in oxides and halides, of which only three were free holes, it agreed with measurement on whether a carrier traps itself."}, "notes": ["A starting distortion around a single atom was calculated for P and Ga, and for no other element.", "The remaining notes are on the crystal's structure and ground state.", "The gap in r²SCAN is typically 20 to 30% too narrow, by our tests."], "values": {"trapping_energy_eV": 0.0}, "structure": {"cell": {"a": 5.46}, "sites": [["Ga", "3c", 0, 0.5, 0.5], ["Al", "1a", 0, 0, 0], ["P", "4e", 0.25, 0.25, 0.25]], "relaxed_in": "r²SCAN", "starting_structure": "an ordered model of a disordered alloy, made by putting other elements into a structure from the Materials Project or the Crystallography Open Database and relaxing it with the learned potential PET-OMat"}, "ground_state": {"method": "r²SCAN", "program": "our DFT code", "energy_above_hull_meV_per_atom": 3, "magnetic_order": "none"}, "notes_on_the_results": {"notes": ["The supercell has 48 atoms, and its images lie 9.5 Å apart. In that cell, at one mean-value k-point, away from Γ, VASP relaxed two starting distortions with PBEsol, in which none bound the hole, and then the likeliest of them with r²SCAN. In r²SCAN, at that k-point, the undistorted cell's highest filled orbital is 70% on P and 27% on Ga, counting only what lies within spheres about the atoms.", "No self-trapped hole was found. From the likeliest starting structure it spread too far to count as localised in both functionals, even when the forces that it exerts on the atoms were artificially increased. So the trapping energy is given as 0. A large polaron, wider than the cell, isn't ruled out."]}, "run_times": {"this_property": ["Our DFT code, r²SCAN single point (8 atoms, 54 k-points): 4 s on 4 vCPUs (AMD EPYC).", "Our DFT code, r²SCAN DFPT Γ-point phonons, permittivity and Born charges with their ground state (8 atoms, 5×5×5 k-mesh, 5×5×5 k-mesh for the density and further k-points of its own for the field's response): 19 s on 16 vCPUs (AMD EPYC).", "pydefect, finite-size charge corrections: 2 s on 4 vCPUs (AMD EPYC)."]}}